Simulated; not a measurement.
{"formula": "Sr2CuZnGa2", "space_group": "Ibam", "property": "Bader charges", "method": {"name": "r²SCAN, with Bader's analysis of the density", "program": "our DFT code", "known_error": "In our tests on over 100 crystals, our DFT code's and VASP's mean charges of an element differed by 0.01 e in the median, and by about 0.3 e at most, in perchlorates, where our DFT code's match a calculation with all the electrons."}, "notes": ["A Bader charge is not an oxidation state: in a salt it's usually smaller, and in an alloy it also counts how the atoms share the space.", "Our own script averages the atoms' charges, and gives any maximum of the density on a bond between two like atoms of a non-metal or metalloid to those atoms.", "Electrons between the atoms, as in an electride, count as an atom's unless the density has a maximum there."], "structure": {"cell": {"a": 6.279, "b": 14.518, "c": 6.272}, "sites": [["Sr", "8j", 0.2482, 0.3393, 0], ["Cu", "4a", 0, 0, 0.25], ["Zn", "4b", 0.5, 0, 0.25], ["Ga", "8j", 0.2397, 0.0908, 0]], "relaxed_in": "r²SCAN", "starting_structure": "a calculated one from the Alexandria database"}, "values": {"mean_charges_e": {"Sr": 1.28, "Cu": -0.44, "Zn": -0.32, "Ga": -0.9}, "mean_basin_volumes_Å3": {"Sr": 22.2, "Cu": 17.9, "Zn": 19.0, "Ga": 30.9}}, "ground_state": {"method": "r²SCAN", "program": "our DFT code", "energy_above_hull_meV_per_atom": 47, "magnetic_order": "none"}, "run_times": {"this_property": ["Our DFT code, r²SCAN single point with Bader charges (12 atoms, 320 k-points): 56 s on 16 vCPUs (AMD EPYC)."]}}